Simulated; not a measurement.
{"formula": "YCu3Te3", "space_group": "Pnnm", "property": "refractive index and optical absorption", "method": {"name": "r²SCAN by independent particles, moved to HSE06's gap, without excitons, local fields, phonons or spin–orbit coupling", "program": "dft", "known_error": "In our tests on 54 crystals with direct gaps over 1.2 eV, it missed the refractive index measured below the gap by 3% on average, while Abbe numbers were about a quarter too high, and absorption near the edge was often only half the measured."}, "notes": ["If p, d or f levels of Te form a band edge, spin–orbit coupling mixes them, which can brighten a weak or forbidden transition, though not one that parity forbids, and can shrink the spread between polarisations.", "The onsets share the error of HSE06's gap. In our tests on 80 compounds of Cu or Ag, HSE06 missed the measured gap by 0.35 eV on average, and was usually too narrow.", "The remaining notes are on the crystal's structure and ground state.", "The ground state's band edges weren't searched for again with spin–orbit coupling, so its gap with that may be too wide. The ground state's two gaps alone don't show whether spin–orbit coupling has inverted the bands.", "r²SCAN puts Cu's and Ag's filled d levels too high, so such a compound's gap is typically 0.6 to 1.1 eV too narrow, and can close.", "With spin–orbit coupling a gap in r²SCAN is usually too narrow, unless the bands are inverted, so it needn't be nearer the real one than the gap without."], "caution": "Some of these results are doubtful; see the notes after them.", "values": {"refractive_index_at_long_wavelengths": 3.3, "electronic_permittivity": 10.9, "refractive_index_at_589_nm": 3.94, "refractive_index_at_589_nm_by_polarisation": {"along a": 4.0, "along b": 4.04, "along c": 3.92}, "birefringence_at_long_wavelengths": 0.19, "birefringence_at_589_nm": 0.126, "abbe_number": null, "onset_of_direct_absorption_at_1_per_μm_eV": 1.34, "onset_above_band_gap_eV": 0.37, "onset_of_direct_absorption_at_10_per_μm_eV": 1.87, "direct_absorption_at_589_nm_per_μm": 22, "efficiency_of_an_ideal_solar_cell_0.5_μm_thick_by_direct_absorption_percent": 23.4}, "structure": {"cell": {"a": 6.942, "b": 7.633, "c": 12.733}, "sites": [["Y", "4e", 0, 0, 0.1623], ["Cu", "4g", 0.3749, 0.1274, 0], ["Cu", "8h", 0.1224, 0.63, 0.1746], ["Te", "4g", 0.2503, 0.8013, 0], ["Te", "8h", 0.2378, 0.8167, 0.3372]], "relaxed_in": "r²SCAN", "starting_structure": "a guess, made by putting other elements into another crystal's structure, and relaxing or resizing it with learned potentials"}, "ground_state": {"method": "r²SCAN", "program": "dft", "energy_above_hull_meV_per_atom": 15, "magnetic_order": "none"}, "notes_on_the_results": {"notes": ["Every transition is moved up by 0.43 eV, which makes the least direct gap 0.97 eV, as in HSE06. That is also its band gap.", "The transition across r²SCAN's least direct gap, at Γ, is weak: its Kane energy 2|p|²/m is 0.24 eV, as a mean over polarisations (0.00 along a, 0.73 along b and 0.00 along c). Several states lie at each end, and the Kane energy is summed over those at one end. The first transition at that point whose mean Kane energy is 1 eV or more lies 0.56 eV higher.", "Direct absorption that is under 1 per μm, but can still matter in a thick piece, begins at the least direct gap of 0.97 eV.", "Some polarisation reaches 1 per μm at 1.07 eV, and at 1.54 eV all of them do, a spread of 0.47 eV. By axis, it is first reached at 1.30 eV along a, 1.07 eV along b and 1.54 eV along c.", "Up to 8 eV, the mean ε₂, smoothed by 0.1 eV, has a peak of 13 at 3.3 eV.", "Light of 589 nm lies above the direct gap, so the index there is the real part of a complex one, which we haven't tested and which can change fast with the wavelength. The mean index doesn't rise from 656 nm to 486, where it is 4.01 and 4.01, so it has no Abbe number.", "Sunlight (AM1.5G) offers 49.8 mA/cm² above the band gap of 0.97 eV, of which a film 500 nm thick on a mirror, with no reflection at its front, absorbs 37.7. With only the radiative loss of a perfect absorber with that gap, a film's efficiency would be 23.4%.", "Spin–orbit coupling, which is left out, narrows the least direct gap by 0.27 eV, and may move the onsets by as much.", "The remaining notes are on the crystal's structure and ground state.", "Learned potentials relaxed some other structures of this formula and put them higher, and DFT didn't calculate them, so one may still be lower."]}, "run_times": {"this_property": ["HSE06 single point with band energies (28 atoms, 24 k-points, bands at 4 k-points): 2.7 min on 32 vCPUs (Intel Xeon).", "HSE06 single point (28 atoms, 24 k-points): 61 s on 32 vCPUs (Intel Xeon).", "r²SCAN single point with independent-particle optics (28 atoms, 48 k-points, 24-point k-mesh for the optics, 376 bands, k·p interpolation between the k-points): 3.1 min on 16 vCPUs (Intel Xeon).", "r²SCAN single point with independent-particle optics (28 atoms, 48 k-points, 1 k-point for the optics, 61 empty bands): 21 s on 16 vCPUs (AMD EPYC).", "Together these used 2.9 vCPU-hours."]}}